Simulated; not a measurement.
{"formula": "ZnVO3", "space_group": "P-1", "property": "magnetic ordering temperature, exchange couplings and magnons", "method": {"name": "r²SCAN+U (U = 1 eV on V) fit to collinear orders' energies, with a classical Monte Carlo", "program": "The DFT code and UppASD 6.0.2", "known_error": "On oxides and fluorides with a U it was mostly too low, and came within a quarter of the measured ordering temperature for 7 of 9 in our first test but only 1 of 11 in a second, where it gave 0.1 to 2 times the measured one, and it was far too high for a ferromagnetic iodide."}, "notes": ["These values belong to the calculated collinear order, which may well not be the real one, and another order would have others.", "The couplings are from the energies of collinear orders, with the relaxed crystal held. 25 runs were made, in cells of up to 20 atoms. The k-meshes have 40 to 80 points.", "The Curie–Weiss temperature is much rougher than an ordering temperature, and can have the wrong sign where couplings compete.", "A coupling's neighbours are the number of such pairs that an atom of its first site has, on average.", "With the same couplings, quantum spins S would have mean-field and Curie–Weiss temperatures (S + 1)/S times as large as these classical ones.", "With a U the couplings and magnons may still be too strong. Classical spins order too low, which can hide that in the temperature.", "The remaining notes are on the crystal's structure and ground state.", "r²SCAN+U can choose the wrong magnetic order, or give one to a crystal that really has none.", "A U can give moments to a compound with one d electron that really has none, as it does the metal SrVO₃, and VO₂, whose ions really pair."], "caution": "The crystal's structure or ground state is in some doubt; see the notes after the results.", "structure": {"cell": {"a": 5.367, "b": 5.481, "c": 5.736, "alpha": 66.36, "beta": 65.74, "gamma": 68.37}, "sites": [["Zn", "2i", 0.0652, 0.4159, 0.2486], ["V", "2i", 0.2453, 0.9093, 0.1002], ["O", "2i", 0.0494, 0.7724, 0.956], ["O", "2i", 0.1964, 0.6537, 0.3959], ["O", "2i", 0.4051, 0.1369, 0.1559]], "relaxed_in": "r²SCAN+U (U = 1 eV on V)", "starting_structure": "a calculated one from the Alexandria database"}, "values": {"curie_temperature_K": 18, "mean_field_temperature_K": 42, "curie_weiss_temperature_K": 42, "model_keeps_the_order": true, "magnon_bandwidth_meV": 41, "spin_wave_stiffness_meV_Å2": 26, "exchange_stiffness_pJ_per_m": 0.15, "mean_spins_with_what_they_induce_μB": {"V": 1.0}, "chief_couplings": [{"pair": "V–V", "distance_Å": 2.88, "neighbours": 1, "J_meV": 2.94}, {"pair": "V–V", "distance_Å": 2.98, "neighbours": 1, "J_meV": 6.46}, {"pair": "V–V", "distance_Å": 4.56, "neighbours": 1, "J_meV": 0.17}, {"pair": "V–V", "distance_Å": 4.63, "neighbours": 1, "J_meV": 0.18}, {"pair": "V–V", "distance_Å": 5.37, "neighbours": 2, "J_meV": 0.08}, {"pair": "V–V", "distance_Å": 5.48, "neighbours": 2, "J_meV": 0.23}, {"pair": "V–V", "distance_Å": 5.51, "neighbours": 1, "J_meV": -0.07}, {"pair": "V–V", "distance_Å": 5.74, "neighbours": 2, "J_meV": 0.17}, {"pair": "V–V", "distance_Å": 5.84, "neighbours": 1, "J_meV": 0.2}, {"pair": "V–V", "distance_Å": 6.03, "neighbours": 2, "J_meV": 0.04}, {"pair": "V–V", "distance_Å": 6.08, "neighbours": 1, "J_meV": 0.05}]}, "ground_state": {"method": "r²SCAN+U", "program": "dft", "energy_above_hull_meV_per_atom": 104, "magnetic_order": "ferromagnetic", "kind_of_order_is_decided_in_this_method": false}, "notes_on_the_results": {"notes": ["They are fitted to E = −Σ J e·e over pairs of unit vectors, so a positive J favours parallel spins. There are 14 couplings, out to 6.1 Å, which take in those of longer bonds. Of the couplings, 3 are too small to tell from none, and taken as none. The fit misses the energies by 0.04 meV per spin, where those energies span 10 meV per spin.", "All of one atom's couplings add up to: V +11.0 meV.", "In the model this order is stable against every small turn, so no spiral, canting or other order lies lower.", "The magnons are from linear spin-wave theory without anisotropy. Their stiffness is the geometric mean of three principal values that run from 11 to 68 meV Å².", "The remaining notes are on the crystal's structure and ground state.", "Another structure of this formula, one built by analogy with a form of MgVO₃, in space group Cmcm, lies 99 meV per atom below the crystal.", "The magnetic order is undecided, since the lowest states are too close to rank with confidence.", "The gap depends on the order: in r²SCAN+U and on the same k-points, another state, with opposed spins and no net moment, has a gap that is 0.26 eV wider."]}, "run_times": {"this_property": ["r²SCAN+U single point, 2 runs (10 atoms, 80 k-points, spin-polarised): 21 to 34 s each on 4 vCPUs (AMD EPYC).", "r²SCAN+U single point, 23 runs (20 atoms, spin-polarised): from 8 s (40 k-points) to 15 s (48 k-points) on 16 vCPUs, summing to 4.1 min.", "UppASD, classical Heisenberg Monte Carlo temperature scan with the model's ground state and spin waves (2 spins and 15 couplings per cell, supercells of some thousands of spins): 25 s on 16 vCPUs (AMD EPYC).", "Together these used 76 vCPU-minutes."]}}